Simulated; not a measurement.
{"material": "amorphous SiO₂/largely crystalline HfO₂ with an oxide layer of In, at 3.6×10¹⁴ cations/cm²", "family": "thinner and thicker dipole layers between amorphous silica and largely crystalline hafnia", "design": {"dopant": "In", "codopant": null, "share": 50, "cations": 4}, "added_cations_1e14_per_cm2": {"In": 3.63}, "method": "Learned potentials made this structure. NEP89 quenched the two films, and PET-MAD relaxed them, and then, with every mass set to 25 u, melted the middle of the stack at 5000 K, held it at 3200 K for 4.5 ps, cooled it to 1400 K in 9 ps and then to 100 K, and relaxed it. r²SCAN at 500 eV (PAW, Γ point, dipole correction) then relaxed it for up to 12 steps, towards 0.12 eV/Å. Atoms tagged 0 stayed where the potentials put them, and those tagged 2 moved as one body. The undoped stacks' and crystalline oxides' values were calculated beforehand in the DFT code, with the same PAW files. A threshold shift is the vacuum step of a blank, which is the same stack with a layer of HfO₂, less this stack's. The blank's layer has as many cations as this one. What HSE06 adds to the blank is taken from a blank with eight. No cell was tested for whether bonds still join the silica to the hafnia.", "check_against_measurements": "At this dose the method failed its check. With La, Al and Y, mean shifts from the blank were 0.165 V off, where predicting no shift gives 0.166, though the three came out in the measured order. From the stack with no layer, which wasn't the check's zero, they were 0.05 V off. The measured values were interpolated or scaled from other doses, and the other elements and quantities are unchecked at this one. No measured shift was compared for In.", "limits": "There is no silicon channel, gate metal or fixed charge, and the layer was put at the interface by hand. The potentials have no explicit long-range electrostatics. PET-MAD's energies favour large dipoles more than r²SCAN's do, so it probably exaggerates differences between layers. The slab's free faces can set its gap. The melt's height is fixed by an assumed volume for each oxide, which the added thickness mostly repeats.", "note": "This is one small glass. Its step scatters from glass to glass by 0.6 to 1.2 V, depending on the layer, so only the mean of many is a prediction. A state's shares are as the DFT code divides it among the atoms, and another division would give other shares.", "zero_of_the_shifts": "The blank only adds HfO₂ to HfO₂, which should shift nothing, yet its vacuum step lies 0.21 ± 0.05 V from that of the stack with no layer, for an unknown cause. So the zero of these shifts is unsure by about that much, and those from the blank were mostly more negative than the measured ones. This layer's mean shift is negative from the blank and positive from the stack with no layer, so the calculation doesn't show which way it moves a threshold.", "threshold_shift_of_all_cells_V": {"mean": -0.152, "standard_error": 0.062, "cells": 127, "mean_from_the_stack_with_no_layer": 0.06}, "r2SCAN": {"vacuum_step_hafnia_less_silica_eV": -1.749, "slab_gap_eV": 3.763, "highest_filled_state_shares": {"Si": 0.03, "O": 0.96, "Hf": 0.0, "In": 0.01}, "lowest_empty_state_shares": {"Si": 0.02, "O": 0.5, "Hf": 0.19, "In": 0.29}, "threshold_shift_V": 0.403, "largest_force_left_eV_per_angstrom": 0.059, "dopants": {"In": {"effective_coordination_number": 4.13, "oxygen_bond_angstrom": 2.092, "share_of_its_oxygens_on_Si": 0.61, "share_of_its_oxygens_on_Hf": 0.61}}, "Si_O_Si_bridges": 39, "oxygens_on_one_Si": 18, "O_O_bonds": 0}, "structure_from_the_learned_potentials": {"cell_angstrom": [10.5, 10.5, 28.0], "elements": "Si O Si O O Si Si O Si O O O O Si O Si O O O O Si O Si O O Si Si Si O O O O Si O O Si O O O Si O O O Si O Si O O O O O O O Si Si O O O O O O O Si Si Si O Si O O Si O O Hf Hf Hf Hf Hf O O O Hf Hf O Hf Hf O O O O O O Hf O O O O O O Hf Hf O Hf O O O O O O Hf O O O Hf O Hf O Hf Hf O O O O O Hf O Hf O O O O O Hf Hf O Hf Hf O O O O O O O O In O O O O In O In O In", "tags": "1111001010010000000001011110000101010010101000101011001100011111111100112221222221112211211212121111121211121212221211212212121212211221211121221111111111", "positions_angstrom": [[6.947, 4.731, 9.24], [4.015, 3.679, 11.867], [3.131, 1.772, 14.982], [9.017, 1.054, 13.93], [0.617, 8.298, 5.916], [5.634, 7.336, 8.597], [5.082, 2.93, 10.934], [6.863, 6.361, 9.046], [9.67, 10.104, 13.774], [8.092, 10.269, 7.992], [0.619, 5.64, 6.052], [4.895, 8.031, 9.862], [3.835, 1.949, 5.426], [0.667, 4.243, 6.882], [4.625, 6.351, 7.771], [8.202, 0.136, 6.398], [4.425, 3.103, 7.667], [7.179, 9.641, 5.586], [0.771, 4.534, 8.48], [8.822, 2.155, 8.627], [4.677, 1.736, 8.506], [5.643, 4.024, 9.841], [8.435, 2.931, 7.26], [2.315, 8.622, 9.953], [6.283, 2.272, 11.749], [0.605, 6.085, 12.119], [5.521, 3.695, 14.892], [1.352, 7.004, 6.512], [7.817, 1.752, 6.275], [5.42, 7.312, 5.424], [9.778, 3.491, 6.56], [10.198, 8.989, 10.208], [3.579, 0.453, 6.069], [7.867, 5.339, 16.38], [2.006, 3.444, 6.449], [3.632, 8.283, 10.893], [9.753, 10.49, 5.918], [1.272, 7.04, 8.146], [3.629, 6.873, 11.756], [5.799, 8.831, 5.991], [3.724, 9.503, 11.95], [2.869, 7.014, 5.964], [2.286, 1.86, 13.622], [7.788, 0.97, 9.041], [6.238, 1.427, 8.83], [0.658, 9.84, 6.414], [7.95, 4.86, 10.521], [2.009, 0.063, 5.859], [9.568, 6.396, 9.303], [0.725, 9.852, 8.023], [8.056, 0.167, 10.454], [8.967, 9.404, 12.51], [3.978, 0.544, 7.647], [3.627, 3.347, 6.272], [8.626, 6.356, 10.622], [1.319, 0.515, 10.432], [5.976, 8.555, 7.584], [4.214, 4.76, 5.673], [7.401, 4.099, 7.783], [1.103, 7.291, 13.056], [7.95, 7.85, 10.77], [4.143, 1.911, 10.031], [8.237, 3.858, 15.822], [0.612, 5.996, 9.164], [8.781, 9.25, 10.922], [1.286, 4.761, 12.807], [1.076, 9.648, 9.618], [5.184, 5.066, 14.071], [4.566, 9.791, 5.508], [4.319, 6.324, 6.168], [3.976, 4.002, 18.639], [1.272, 6.024, 10.63], [6.904, 4.593, 21.044], [9.492, 2.84, 22.142], [4.241, 9.842, 22.135], [1.309, 8.184, 14.803], [9.494, 9.84, 22.14], [8.345, 1.093, 22.568], [5.495, 6.341, 20.559], [2.773, 6.342, 20.755], [1.658, 4.593, 21.046], [4.386, 6.314, 15.735], [0.132, 3.086, 17.796], [2.095, 2.971, 18.09], [9.491, 6.339, 22.142], [5.535, 4.596, 22.519], [0.817, 9.951, 13.701], [9.507, 0.327, 17.877], [0.285, 8.095, 22.508], [5.299, 6.36, 17.663], [5.339, 4.024, 16.457], [1.658, 8.093, 21.038], [4.74, 1.282, 17.978], [8.343, 4.593, 22.57], [6.89, 8.211, 18.898], [0.284, 4.588, 22.516], [9.51, 6.148, 11.989], [2.369, 2.78, 16.097], [5.002, 9.395, 15.383], [5.719, 2.945, 18.228], [1.911, 1.11, 18.818], [6.907, 8.088, 21.04], [4.349, 9.167, 17.495], [2.771, 2.845, 20.758], [7.11, 3.287, 14.662], [6.949, 9.794, 16.721], [3.294, 8.049, 15.001], [0.246, 2.835, 20.56], [3.673, 5.981, 18.815], [8.025, 6.339, 20.748], [9.226, 7.372, 17.804], [5.492, 2.851, 20.559], [6.908, 1.093, 21.04], [2.77, 9.844, 20.747], [0.78, 6.828, 17.749], [5.534, 1.094, 22.507], [8.886, 9.225, 16.963], [5.874, 10.047, 18.412], [8.345, 8.086, 22.568], [2.035, 7.924, 18.961], [8.02, 2.844, 20.754], [3.094, 8.097, 22.565], [7.07, 1.272, 18.97], [4.241, 2.844, 22.145], [2.814, 6.348, 17.104], [1.655, 1.092, 21.041], [7.903, 2.825, 17.094], [3.094, 1.091, 22.566], [0.909, 8.778, 16.833], [0.243, 9.844, 20.555], [5.535, 8.093, 22.511], [7.289, 6.317, 18.036], [3.408, 5.239, 12.779], [3.094, 4.596, 22.576], [4.243, 6.343, 22.144], [9.126, 2.105, 18.523], [5.494, 9.838, 20.552], [5.924, 10.408, 14.07], [9.437, 9.109, 15.075], [6.991, 4.576, 18.963], [0.25, 6.338, 20.561], [1.683, 4.946, 18.868], [0.285, 1.088, 22.514], [8.017, 9.84, 20.758], [2.242, 0.388, 12.225], [9.656, 3.712, 15.145], [4.619, 2.399, 14.582], [5.8, 7.607, 15.348], [2.883, 5.223, 14.741], [7.09, 1.354, 13.333], [3.292, 0.283, 15.616], [0.978, 4.467, 14.931], [0.577, 6.453, 15.766], [2.425, 9.84, 17.86]]}, "structure_after_r2SCAN": {"cell_angstrom": [10.5, 10.5, 28.0], "elements": "Si O Si O O Si Si O Si O O O O Si O Si O O O O Si O Si O O Si Si Si O O O O Si O O Si O O O Si O O O Si O Si O O O O O O O Si Si O O O O O O O Si Si Si O Si O O Si O O Hf Hf Hf Hf Hf O O O Hf Hf O Hf Hf O O O O O O Hf O O O O O O Hf Hf O Hf O O O O O O Hf O O O Hf O Hf O Hf Hf O O O O O Hf O Hf O O O O O Hf Hf O Hf Hf O O O O O O O O In O O O O In O In O In", "tags": "1111001010010000000001011110000101010010101000101011001100011111111100112221222221112211211212121111121211121212221211212212121212211221211121221111111111", "positions_angstrom": [[6.966, 4.748, 9.228], [4.027, 3.838, 11.788], [3.291, 2.188, 14.855], [9.257, 1.334, 13.702], [0.617, 8.298, 5.916], [5.634, 7.336, 8.597], [5.082, 3.047, 10.888], [6.863, 6.361, 9.046], [9.873, 10.364, 13.589], [8.092, 10.269, 7.992], [0.619, 5.64, 6.052], [4.929, 8.077, 9.847], [3.835, 1.949, 5.426], [0.667, 4.243, 6.882], [4.625, 6.351, 7.771], [8.202, 0.136, 6.398], [4.425, 3.103, 7.667], [7.179, 9.641, 5.586], [0.771, 4.534, 8.48], [8.822, 2.155, 8.627], [4.677, 1.736, 8.506], [5.617, 4.092, 9.758], [8.435, 2.931, 7.26], [2.354, 8.751, 9.942], [6.326, 2.449, 11.677], [0.634, 6.194, 12.125], [5.717, 4.098, 14.696], [1.352, 7.004, 6.512], [7.817, 1.752, 6.275], [5.42, 7.312, 5.424], [9.778, 3.491, 6.56], [10.242, 9.067, 10.252], [3.579, 0.453, 6.069], [8.128, 5.89, 16.13], [2.006, 3.444, 6.449], [3.692, 8.468, 10.853], [9.753, 10.49, 5.918], [1.272, 7.04, 8.146], [3.616, 7.118, 11.781], [5.799, 8.831, 5.991], [3.876, 9.752, 11.823], [2.869, 7.014, 5.964], [2.491, 2.117, 13.482], [7.788, 0.97, 9.041], [6.238, 1.427, 8.83], [0.658, 9.84, 6.414], [7.952, 4.876, 10.524], [2.009, 0.063, 5.859], [9.578, 6.405, 9.312], [0.725, 9.852, 8.023], [8.061, 0.193, 10.461], [9.005, 9.518, 12.528], [3.978, 0.544, 7.647], [3.627, 3.347, 6.272], [8.643, 6.37, 10.636], [1.339, 0.665, 10.309], [5.976, 8.555, 7.584], [4.214, 4.76, 5.673], [7.401, 4.099, 7.783], [1.034, 7.461, 13.036], [7.997, 7.88, 10.8], [4.15, 1.954, 10.046], [8.432, 4.384, 15.589], [0.623, 6.0, 9.167], [8.809, 9.292, 10.943], [1.401, 4.953, 12.862], [1.089, 9.739, 9.608], [5.345, 5.411, 13.81], [4.566, 9.791, 5.508], [4.319, 6.324, 6.168], [4.364, 4.592, 18.453], [1.297, 6.083, 10.631], [7.367, 5.209, 20.874], [9.954, 3.456, 21.972], [4.704, 10.458, 21.965], [1.412, 8.507, 14.654], [9.956, 10.456, 21.97], [8.808, 1.709, 22.398], [5.958, 6.957, 20.389], [3.236, 6.958, 20.585], [2.12, 5.209, 20.876], [4.693, 6.664, 15.557], [0.489, 3.835, 17.595], [2.455, 3.58, 17.944], [9.954, 6.955, 21.972], [5.998, 5.212, 22.349], [1.0, 10.208, 13.389], [10.063, 1.064, 17.735], [0.748, 8.711, 22.338], [5.708, 6.891, 17.463], [5.592, 4.599, 16.229], [2.121, 8.709, 20.869], [5.229, 1.865, 17.749], [8.806, 5.209, 22.4], [7.225, 8.739, 18.772], [0.747, 5.204, 22.346], [9.54, 6.148, 11.986], [2.569, 3.242, 15.949], [4.984, 9.762, 15.124], [6.121, 3.532, 18.057], [2.36, 1.731, 18.65], [7.37, 8.704, 20.87], [4.805, 9.75, 17.249], [3.233, 3.461, 20.588], [7.303, 3.705, 14.488], [7.667, 10.345, 16.724], [3.386, 8.481, 14.769], [0.709, 3.451, 20.39], [4.131, 6.598, 18.643], [8.488, 6.955, 20.578], [9.638, 7.928, 17.788], [5.955, 3.467, 20.389], [7.371, 1.709, 20.87], [3.233, 10.459, 20.577], [1.171, 7.328, 17.761], [5.997, 1.71, 22.337], [9.555, 9.82, 16.937], [6.378, 10.604, 18.17], [8.807, 8.702, 22.398], [2.512, 8.526, 18.8], [8.483, 3.46, 20.584], [3.557, 8.712, 22.396], [7.526, 1.872, 18.814], [4.704, 3.46, 21.975], [3.211, 6.917, 16.964], [2.118, 1.708, 20.871], [8.164, 3.405, 16.912], [3.557, 1.707, 22.396], [1.235, 9.284, 16.741], [0.706, 10.46, 20.385], [5.998, 8.709, 22.341], [7.696, 6.903, 17.826], [3.48, 5.439, 12.699], [3.557, 5.212, 22.406], [4.706, 6.959, 21.974], [9.488, 2.785, 18.324], [5.956, 10.454, 20.382], [6.052, 10.905, 14.065], [9.822, 9.481, 14.993], [7.469, 5.174, 18.783], [0.713, 6.954, 20.392], [2.092, 5.553, 18.744], [0.747, 1.704, 22.344], [8.48, 10.456, 20.588], [2.431, 0.711, 12.003], [9.83, 4.156, 14.902], [4.772, 2.821, 14.502], [5.945, 8.069, 15.084], [3.08, 5.64, 14.675], [7.329, 1.667, 13.207], [3.395, 0.747, 15.605], [1.173, 4.886, 15.024], [0.828, 6.852, 15.838], [2.823, 10.433, 17.63]]}, "run_times": ["melt and quench of 2 cells with the learned potential PET-MAD, 64 runs (154 atoms): 1,990 to 5,156 s each on 4 vCPUs (AMD EPYC, Intel Xeon).", "r²SCAN relaxation, 127 runs (154 atoms): 94 to 569 s each on 16 vCPUs (AMD EPYC, Intel Xeon).", "HSE06 single point, 4 runs (154 atoms): 332 to 412 s each on 16 vCPUs (AMD EPYC)."]}